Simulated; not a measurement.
{"property": "formation energy and charge levels of a defect in a 2D semiconductor or insulator", "host": "monolayer WS₂ (2H)", "formula": "WS2", "defect": "Zn on a site of S", "symbol": "Zn_S", "series": ["Atoms on a site of S, in monolayer WS₂, with what is put in changing", "Monolayers with Zn on the site of an anion, with the host changing"], "method": "Plane-wave PAW DFT in our DFT code, on a free-standing monolayer that repeats only in its plane, with no symmetry and no vibrations. r²SCAN+rVV10 made 75 rough relaxations in a cell of 48 sites at one k-point, from different sites, remade bonds, random moves and net spins, and from the lowest neutral shapes among 120 relaxations in the learned potential PET-MAD and in another. r²SCAN+rVV10 relaxed the lowest few at each charge in the main cell of 108 sites at Γ, and HSE06, which has no dispersion here, relaxed the lowest few of those, and each charge's shape at the next. r²SCAN+rVV10 also tried HSE06's lowest. rev-vdW-DF2 relaxed only r²SCAN+rVV10's lowest, or failing that HSE06's. Each of these three functionals has its own lattice, which is held. Forces were brought under 0.025 eV/Å. The charges from −2 to +2 were tried. The screened hybrid is a single point on HSE06's structure. It is r²SCAN with a share of exact exchange that follows the sheet's calculated screening, from 7% at short range to 100% at long range. Spin–orbit coupling is only in the values that name it, which are single points with any moment along the normal. Each listed charge's lowest state in the main cell was tested by our DFT code's search for lower electronic states. A charged cell is corrected to a lone defect by our own form of the dielectric-slab correction (after Komsa and others, Phys. Rev. X 4, 031044), with r²SCAN+rVV10's static polarisabilities and the far atoms' potentials.", "lab_check_and_known_error": "This kind missed its lab check for levels, sites and ionisation energies, and passed it for the type of doping. The levels were measured by tunnelling in Mo and W dichalcogenides on substrates, while these sheets are free, and are themselves uncertain by 0.1 to 0.35 eV. With spin–orbit shifts added, HSE06's one-electron levels missed 21 measured depths by 0.30 eV on average (14% of the gap, against a mark of 10%), mostly by being shallower, and ordered 87% of clearly different pairs rightly. Its charge transition levels missed 12 by 0.29 eV (15%), the screened hybrid's by 0.27 (14%), and both ordered only 55% rightly. HSE06 had the measured type of doping in 24 of 26 cases, and the site, shape or spin in 10 of 14, some of them measured on thicker crystals, and two hosts' ionisation energies missed by 3% on average. Before doubtful measurements were set aside those were 25 of 29, 10 of 15 and, for three hosts, 6%. No formation energy was checked against a measurement. In r²SCAN+rVV10, and mostly in Mo and W dichalcogenides, a cell about twice as large moved formation energies and levels by 0.02 eV on average (under 1% of the mean energy or gap), though a shallow carrier's can move by 0.2. In that functional VASP repeated 49 formation energies to 0.02 eV on average (0.7% of their mean size), and 99 levels to under 0.01 eV (0.3% of the gap). In 59 cases from across this kind, a search with three times the starts found an HSE06 state that was over 0.1 eV lower (4% of a typical gap) at 10 of 195 charges, by up to 0.85 eV, though at none in a Mo or W dichalcogenide.", "definitions": "A defect counts as named while its guests stay near their sites and no other atom leaves its own by most of a bond. Other defects of the same atoms, such as swaps, weren't searched in full. Charge transition levels are thermodynamic, between the lowest shapes and spins found at each charge, and include the weakly screened energy of charging a sheet in vacuum. Of the band gaps, only the screened hybrid's and G₀W₀'s have that energy too, so a level just beyond another method's edge (a negative depth) can be inside a free sheet's gap. The screened hybrid's depths can be a few tenths of an eV too large, as its gap is mostly wider than G₀W₀'s and lacks spin–orbit coupling. A substrate or a dielectric would narrow the gap, and make donors and acceptors shallower. A carrier spreads over the cell if its mean weight on the outer half of the atoms is over 60% of that on all. A charge that is only such a carrier isn't counted, and a method that doesn't hold a charge has no value for its levels. A defect that is positive at mid-gap acts as a donor, and one that is negative as an acceptor, while a neutral one may still be a deep trap. There two charges are given where a level lies within 0.1 eV, and a neutral defect's spread carrier counts as given up. The screening length is 2π times the in-plane polarisability. One-electron levels are Kohn–Sham eigenvalues above that method's valence band, aligned by the far atoms with no charge correction. They're among the ten bands on either side of the last filled one, less those that spread over the cell. Without spin or spin–orbit coupling each holds two electrons. HSE06's solid reservoirs have r²SCAN+rVV10's cells, which are scaled to its own minimum unless they hold layers, chains or molecules. In a limit that is rich in one of the host's elements, the monolayer sets the other's, and no further compound is considered. A method in which the monolayer is unstable against its elements has no such limits. Heights count from the bent sheet, and nearest atoms are in Å from the defect's middle, with z along the normal. Moments are Hirshfeld's. A small v is a vacancy.", "notes": ["In HSE06 the level to the charge +2 lies well inside the valence band, and isn't listed.", "In HSE06 the level to the charge -2 lies well inside the conduction band, and isn't listed."], "host_values": {"lattice_constants_Å": {"HSE06": [3.159], "r²SCAN+rVV10": [3.17], "rev-vdW-DF2": [3.173]}, "bonds_in_HSE06_Å": {"W–S": [2.4]}, "band_gap_eV": {"HSE06": 2.36, "screened hybrid": 2.93, "r²SCAN+rVV10": 1.97, "rev-vdW-DF2": 1.86, "r²SCAN+rVV10 with spin–orbit coupling": 1.71, "G₀W₀ from r²SCAN, on HSE06's structure": 2.7}, "valence_band_from_the_vacuum_eV": {"HSE06": -6.11, "screened hybrid": -6.43, "r²SCAN+rVV10": -5.95, "rev-vdW-DF2": -5.93, "r²SCAN+rVV10 with spin–orbit coupling": -5.72}, "static_screening_length_in_r²SCAN+rVV10_Å": 37.7, "formation_energy_eV_per_formula_unit": {"HSE06": -2.74, "r²SCAN+rVV10": -2.55, "rev-vdW-DF2": -2.49}}, "formation_energy_when_neutral_eV": {"from hcp Zn and α-S": {"HSE06": 4.0, "r²SCAN+rVV10": 4.18, "rev-vdW-DF2": 3.98}, "on the two limits": "They are lower bounds, since a guest's own compounds with the host's elements may form first, which can raise them by several eV.", "W-rich, with Zn from hcp Zn": {"HSE06": 2.63, "r²SCAN+rVV10": 2.91, "rev-vdW-DF2": 2.74}, "S-rich, with Zn from hcp Zn": {"HSE06": 4.0, "r²SCAN+rVV10": 4.18, "rev-vdW-DF2": 3.98}}, "charge_with_the_Fermi_level_at_mid_gap": {"HSE06": "0", "screened hybrid": "0", "r²SCAN+rVV10": "0", "rev-vdW-DF2": "0"}, "charges_stable_within_the_gap": {"HSE06": [1, 0, -1], "screened hybrid": [1, 0, -1]}, "charge_transition_levels": [{"transition": "(+1/0)", "from_the_vacuum_eV": {"HSE06": -5.68, "screened hybrid": -5.7, "r²SCAN+rVV10": -5.69, "rev-vdW-DF2": -5.65, "r²SCAN+rVV10 with spin–orbit coupling": -5.66}, "above_the_valence_band_eV": {"HSE06": 0.44, "screened hybrid": 0.73, "r²SCAN+rVV10": 0.27, "rev-vdW-DF2": 0.28, "r²SCAN+rVV10 with spin–orbit coupling": 0.06}, "below_the_conduction_band_eV": {"HSE06": 1.92, "screened hybrid": 2.2, "r²SCAN+rVV10": 1.71, "rev-vdW-DF2": 1.59, "r²SCAN+rVV10 with spin–orbit coupling": 1.65}}, {"transition": "(0/-1)", "from_the_vacuum_eV": {"HSE06": -4.3, "screened hybrid": -4.34, "r²SCAN+rVV10": -4.38, "rev-vdW-DF2": -4.49, "r²SCAN+rVV10 with spin–orbit coupling": -4.37}, "above_the_valence_band_eV": {"HSE06": 1.81, "screened hybrid": 2.09, "r²SCAN+rVV10": 1.57, "rev-vdW-DF2": 1.44, "r²SCAN+rVV10 with spin–orbit coupling": 1.35}, "below_the_conduction_band_eV": {"HSE06": 0.55, "screened hybrid": 0.84, "r²SCAN+rVV10": 0.4, "rev-vdW-DF2": 0.42, "r²SCAN+rVV10 with spin–orbit coupling": 0.36}}], "agreement_of_the_methods": "HSE06, r²SCAN+rVV10 and rev-vdW-DF2 agree on the sign of the formation energy from the elements, and span 0.20 eV, or 5% of the largest. HSE06, screened hybrid, r²SCAN+rVV10 and rev-vdW-DF2 agree on its charge at mid-gap. From the vacuum, the 4 functionals' (+1/0) levels span 0.05 eV, or 2% of HSE06's gap. From the vacuum, the 4 functionals' (0/-1) levels span 0.19 eV, or 8% of HSE06's gap.", "states": [{"charge": 1, "method": "HSE06", "net_spin_μB": 1, "structure": "One Zn lies 0.38 Å outwards and 0.22 Å sideways from a site of S, with 3 W at 2.66 (×2) and 2.78 Å.", "largest_moments_μB": ["W 0.37", "W 0.30", "Zn 0.09"], "Bader_charges_e": ["Zn +0.47"], "one_electron_levels_in_the_gap_eV": {"HSE06": ["0.26: up, filled, 59% on W, 30% on S, 10% on Zn", "1.18: up, empty, 59% on W, 29% on S, 13% on Zn", "1.51: up, empty, 54% on Zn, 26% on W, 20% on S", "1.29 (×2): down, empty, 57% on W, 29% on S, 14% on Zn", "1.66: down, empty, 50% on Zn, 29% on W, 20% on S"], "r²SCAN+rVV10 with spin–orbit coupling": ["0.10: filled", "0.58: empty", "0.63: empty", "0.70: empty", "0.94: empty", "1.06: empty"]}, "charge_correction_eV": 0.85, "nearest_atoms": ["Zn 0.00 0.00 1.90", "W -1.74 0.96 -0.05", "W -0.25 -1.76 -0.09", "W 1.39 1.05 -0.10", "S 2.91 0.10 1.53", "S 1.34 -2.60 1.53", "S -1.73 2.78 1.53", "S -3.30 0.06 1.53", "S 1.38 2.82 1.52", "S -1.79 -2.64 1.53", "S -0.19 0.08 -1.62"], "next_states_found": [{"higher_by_eV": {"HSE06": 0.09}, "net_spin_μB": 1, "structure": "One Zn lies 0.90 Å outwards from a site of S, with 3 W at 3.06 Å."}]}, {"charge": 0, "method": "HSE06", "net_spin_μB": 2, "structure": "One Zn lies 0.28 Å outwards from a site of S, with 3 W at 2.64 Å.", "largest_moments_μB": ["W 0.45", "W 0.45", "W 0.45", "Zn 0.21"], "Bader_charges_e": ["Zn +0.40"], "one_electron_levels_in_the_gap_eV": {"HSE06": ["0.48 (×2): up, filled, 58% on W, 29% on S, 12% on Zn", "1.93: up, empty, 54% on Zn, 25% on W, 21% on S", "1.72 (×2): down, empty, 58% on W, 28% on S, 14% on Zn", "2.15: down, empty, 50% on Zn, 28% on W, 22% on S"], "r²SCAN+rVV10 with spin–orbit coupling": ["0.31: filled", "0.34: filled", "1.01: empty", "1.08: empty", "1.33: empty", "1.54: empty"]}, "nearest_atoms": ["Zn 0.00 0.00 1.81", "W 0.00 -1.86 -0.07", "W -1.61 0.93 -0.07", "W 1.61 0.93 -0.07", "S 0.00 0.00 -1.57", "S 1.57 -2.71 1.54", "S 3.13 0.00 1.54", "S -3.14 0.00 1.54", "S -1.57 2.72 1.54", "S 1.56 2.72 1.54", "S -1.57 -2.71 1.54"], "next_states_found": [{"higher_by_eV": {"HSE06": 0.14}, "net_spin_μB": 0, "structure": "One Zn lies 0.29 Å outwards from a site of S, with 3 W at 2.62, 2.64 and 2.67 Å. Its moments are opposed (a broken-symmetry state), so this isn't a true gap between multiplets."}]}, {"charge": -1, "method": "HSE06", "net_spin_μB": 1, "structure": "One Zn lies 0.19 Å outwards and 0.08 Å sideways from a site of S, with 3 W at 2.57 and 2.60 (×2) Å.", "largest_moments_μB": ["W 0.38", "W 0.36", "Zn 0.11", "W -0.06"], "Bader_charges_e": ["Zn +0.33"], "one_electron_levels_in_the_gap_eV": {"HSE06": ["0.90: up, filled, 59% on W, 29% on S, 13% on Zn", "0.97: up, filled, 58% on W, 28% on S, 15% on Zn", "0.01: down, filled, 58% on W, 42% on S", "1.13: down, filled, 58% on W, 28% on S, 14% on Zn", "2.03: down, empty, 59% on W, 28% on S, 13% on Zn"], "r²SCAN+rVV10 with spin–orbit coupling": ["0.72: filled", "0.79: filled", "0.89: filled", "1.35: empty"]}, "charge_correction_eV": 0.73, "nearest_atoms": ["Zn 0.00 0.00 1.73", "W -0.12 -1.90 -0.06", "W -1.70 0.84 -0.06", "W 1.59 0.91 -0.07", "S 1.53 2.68 1.54", "S 1.49 -2.73 1.53", "S 3.10 -0.02 1.54", "S -1.62 2.64 1.53", "S -0.05 -0.04 -1.55", "S -1.66 -2.76 1.54", "S -3.22 -0.07 1.54"], "next_states_found": [{"higher_by_eV": {"HSE06": 0.18}, "net_spin_μB": 3, "structure": "One Zn lies 0.59 Å outwards from a site of S, with 3 W at 2.85 Å."}]}], "lowest_neutral_shapes_of_the_search": [{"method": "r²SCAN+rVV10, roughly, in the small cell", "above_the_lowest_eV": 0.0, "net_spin_μB": 2, "structure": "One Zn lies 0.23 Å outwards from a site of S, with 3 W at 2.61 Å."}, {"method": "r²SCAN+rVV10, roughly, in the small cell", "above_the_lowest_eV": 1.31, "net_spin_μB": 4, "structure": "One Zn lies 0.55 Å outwards from a site of S, with 3 W at 2.81 and 2.84 (×2) Å."}], "run_times": ["r²SCAN+rVV10 single point in our DFT code (48 atoms): 13 s on 4 vCPUs (AMD EPYC).", "r²SCAN+rVV10 rough relaxations of the search, up to eight in turn, in our DFT code, 20 runs (48 atoms): 40 to 1,139 s each on 4 vCPUs (AMD EPYC 9755).", "relaxations with a learned potential, and not DFT (48 atoms): 5 s on one shared H100.", "relaxations with the learned potential PET-MAD, and not DFT (48 atoms): 85 s on 16 vCPUs (AMD EPYC).", "r²SCAN+rVV10 single point in our DFT code, 7 runs (108 atoms): 21 to 129 s each on 16 vCPUs (AMD EPYC, AMD EPYC 9755, Intel Xeon 6975P-C).", "r²SCAN+rVV10 relaxation in our DFT code, 12 runs (108 atoms): 58 to 184 s each on 16 vCPUs (AMD EPYC 9755, Intel Xeon 6975P-C, Intel Xeon Platinum 8488C).", "HSE06 single point in our DFT code (108 atoms): 15 s on one H200.", "HSE06 relaxation in our DFT code, 16 runs (108 atoms): 11 to 30 s each on one H100.", "HSE06 search for a lower electronic state in our DFT code, 6 runs (108 atoms): 29 to 42 s each on one H100.", "r²SCAN+rVV10 search for a lower electronic state in our DFT code, 8 runs (108 atoms): 258 to 1,101 s each on 16 vCPUs (AMD EPYC 9755, Intel Xeon 6975P-C, Intel Xeon Platinum 8375C).", "screened hybrid single point in our DFT code (108 atoms): 20 s on one H200.", "screened hybrid single point with a search for a lower electronic state in our DFT code, 5 runs (108 atoms): 33 to 89 s each on one H100.", "rev-vdW-DF2 single point in our DFT code (108 atoms): 19 s on 16 vCPUs (AMD EPYC).", "rev-vdW-DF2 relaxation with a search for a lower electronic state in our DFT code, 5 runs (108 atoms): 77 to 240 s each on 16 vCPUs (AMD EPYC 9755, Intel Xeon 6975P-C).", "r²SCAN+rVV10 spin–orbit single point in our DFT code (108 atoms): 9 s on one H200.", "r²SCAN+rVV10 spin–orbit single point with a search for a lower electronic state in our DFT code, 5 runs (108 atoms): 15 to 43 s each on one H100."]}